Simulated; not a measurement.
{"fragment": "Ti(HCl)(NH2)Cp", "formula": "TiC5H8NCl", "abbreviations": {"Cp": "cyclopentadienyl, C5H5"}, "face": "TiN(100)", "about": "Part of a network of reactions for the thermal atomic layer deposition of TiN on itself. The slab was cut from the crystal at rev-vdW-DF2's lattice (a = 4.230 Å), and is 6.4 Å thick, with its lowest 50% of atoms held and N and Ti outermost. In rev-vdW-DF2 it had the lowest surface energy of 6 endings with the film's own formula, of 6 low-index faces that aren't polar, each in its smallest cell. In rev-vdW-DF2's tests of this slab with Cl, CO and an adatom, a finer k-mesh than the energies' moved an energy of adsorption by up to 0.03 eV (1.4%), a wider cell (where the site was the same) by 0.010 eV (0.5%), and more held layers by 0.12 eV (6.2%), where the percentages are of those energies' mean size. Its low work function can bring the program's warning of density in the vacuum, but 7.5 Å more vacuum moved the energies of NH₃, NH₂ and Br by under 0.001 eV (0.1% of their binding). Vibrations are taken on a rigid slab, so by the reduced mass the stretch of a bond to one of its N, other than H's, can be a quarter or more too low.", "method": "Plane-wave PAW DFT. rev-vdW-DF2 made the structures and vibrations, from starts that learned potentials proposed, and r²SCAN+rVV10, optB88-vdW and RPBE are single points on those structures. optB88-vdW is close kin to rev-vdW-DF2, so their agreement shows little, and RPBE has no dispersion, so it binds large fragments too weakly. A star marks what is adsorbed. Each fragment is alone in its cell on a clean face, where a film that grows is crowded and rough. Energies are electronic, with no zero-point energy unless they say so. The slab is Ti48N48, with its lowest 48 atoms held, in a cell of 1.07 nm² by 27.5 Å, with a dipole correction. Its k-mesh is 2×2 shifted for structures and 3×3 for energies, which are extrapolated from a Gaussian smearing of 0.2 eV. Each energy had a search for lower electronic states. rev-vdW-DF2's also tested for a magnet, and the other methods have spin only where it found one. Free molecules and solids were relaxed in rev-vdW-DF2 too, in cells and meshes of their own, and each method has one cutoff for them and the slab. Atoms count as bonded within 1.22 times the sum of their covalent radii plus 0.1 Å, and hollows of different stacking aren't told apart. Wavenumbers are with the slab held still, so by the reduced mass the stretch of a bond to one of its atoms is too low, by up to about half where that atom is much the lighter.", "search": "The learned potential PET-MAD relaxed 112 starts, which were made by docking it at random sites. It then tried 96 changes to the lowest. Another learned potential relaxed 144 more starts. DFT relaxed 5 of the proposed structures.", "known_errors": ["Against 9 binding energies of H, O and small molecules on Ru, Rh and Ir, derived from measurements, the mean absolute error was 0.33 eV (29% of the mean size) in rev-vdW-DF2, 0.49 (43%) in r²SCAN+rVV10, 0.33 (29%) in optB88-vdW and 0.29 (25%) in RPBE. In rev-vdW-DF2, all of them were too strong. RPBE's error is mostly that of NH₃ and two alkanes, which it binds too weakly or not at all. In rev-vdW-DF2, 7 differences between them of over 0.2 eV (0.61 on average) were 25% off, and 100% had the right sign. So rev-vdW-DF2 missed our pass mark (0.2 eV and 25%, with differences under 50% off and 85% right in sign). Trends between faces are barely tested. No measured case had a halogen, a precursor or a large ligand, or was on Mo or a compound.", "In all 26 whole reactions that were checked against tabulated enthalpies (of metal halides, carbonyls and RuO₄), all four methods put the way from the gaseous precursor to the film too far uphill, by a mean 1.6 to 1.9 eV a molecule (47% to 57% of the mean size). Their spread doesn't show this error, and how it's shared among the steps is unknown.", "A random 75 early fragments were searched again, about three times as hard and from another seed. In rev-vdW-DF2 that found a state over 0.1 eV lower (3% of a mean formation energy) in 6 of them, by at most 0.8 eV. The larger ones among them had had about 50 to 65 starts on PET-MAD, where later ones have 112."], "first_starts_that_became_something_else_on_PET-MAD": {"Ti(NH2)CpCl* + H*": 62, "Ti(NH2)(Cp)* + HCl*": 15, "Ti(CpH)(NH2)Cl*": 12, "Ti(NH3)CpCl*": 6, "others": 7}, "formation_energy_eV": {"reaction": "Ti(solid) + 5 CH4(g) + HCl(g) + NH3(g) → Ti(HCl)(NH2)(Cp)* + 8 H2(g)", "rev-vdW-DF2": 4.52, "r²SCAN+rVV10": 5.04, "optB88-vdW": 4.36, "RPBE": 7.35, "range": "2.99 eV, 56% of their mean size (0.68 eV without RPBE)", "signs": "agree"}, "in_rev-vdW-DF2": {"bonded": "Ti to 1 N and 4 Ti; C to 1 N; C to 1 Ti (×2); N to 1 Ti", "bonds_to_the_slab_Å": {"Ti1–N(s)": [1.98], "Ti1–Ti(s)": [2.94, 2.94, 2.98, 3.03], "C2–N(s)": [1.51], "C4–Ti(s)": [2.41], "C10–Ti(s)": [2.48], "N14–Ti(s)": [2.2]}, "own_bonds_Å": {"Ti1–C4": 2.33, "C2–C4": 1.55, "Ti1–C6": 2.28, "C4–C6": 1.46, "Ti1–C8": 2.29, "C6–C8": 1.4, "Ti1–C10": 2.35, "C2–C10": 1.55, "C8–C10": 1.46, "Ti1–Cl12": 2.45, "Cl12–H13": 1.41, "Ti1–N14": 2.06}, "bader_charge_e": -0.1, "bader_charges_e": {"Ti1": 1.58, "C2": 0.28, "C4": -0.39, "C6": -0.16, "C8": -0.16, "C10": -0.39, "Cl12": -0.44, "N14": -1.25}, "work_function_eV": {"clean": 3.17, "with_it": 3.03}, "d_band_centre_of_the_bonded_atoms_when_clean_eV": 0.79, "largest_move_of_a_slab_atom_Å": 0.28, "wavenumbers_cm-1": "56 87 107 120 149 166 198 227 257 278 299 319 327 340 399 491 499 544 571 595 625 640 728 742 779 797 843 874 881 947 1002 1030 1061 1138 1217 1227 1254 1329 1428 1472 1510 2598 3007 3033 3092 3114 3349 3433", "poses_and_their_eV_above_it_on_the_structures_mesh": [["Ti to 1 N and 4 Ti; C to 1 N; C to 1 Ti (×2); N to 1 Ti", 0.0], ["no bond to the slab", 1.16]], "structure_Å": "Ti1 0.00 0.00 1.96; C2 2.45 -1.53 1.77; H3 3.33 -2.06 2.26; C4 2.31 -0.08 2.27; H5 3.17 0.60 2.21; C6 1.62 -0.16 3.55; H7 1.65 0.59 4.34; C8 0.89 -1.35 3.57; H9 0.25 -1.69 4.39; C10 1.10 -2.05 2.32; H11 0.87 -3.12 2.29; Cl12 -2.18 -0.53 2.95; H13 -2.14 -0.63 4.36; N14 -0.26 2.03 2.18; H15 -1.11 2.36 2.64; H16 0.52 2.61 2.52; Ti(s) -0.36 2.14 -0.01; Ti(s) 2.20 0.54 -0.06; Ti(s) -2.06 -0.41 -0.10; Ti(s) 0.41 -2.16 -0.06; N(s) 0.07 0.01 -0.02; N(s) 2.59 -1.66 0.28"}, "doubts": ["Some of these results are doubtful; see the notes after them."], "notes_on_the_results": {"doubts": ["In DFT 1 of its 5 starts didn't stay whole, and the lowest of those became Ti(NH2)CpCl* + H*, so this minimum may be a high and short-lived one, whose energy is no guide to how strongly the face binds it."]}, "run_times": ["a search for a fragment's poses with the learned potential PET-MAD (112 atoms): 750 s on 16 vCPUs (Intel Xeon).", "relaxations with a learned potential, and not DFT (112 atoms): 32 s on one shared H100.", "rev-vdW-DF2 relaxation of a slab, 6 runs (96 to 112 atoms): 72 to 1,513 s each on 16 vCPUs (AMD EPYC, Intel Xeon).", "rev-vdW-DF2 single point on a slab, with a search for lower electronic states, 3 runs (96 to 112 atoms): 30 to 2,679 s each on 16 vCPUs (AMD EPYC, Intel Xeon).", "r²SCAN+rVV10 single point on a slab, with a search for lower electronic states, 2 runs (96 to 112 atoms): 222 to 392 s each on 16 vCPUs (AMD EPYC, Intel Xeon).", "optB88-vdW single point on a slab, with a search for lower electronic states, 2 runs (96 to 112 atoms): 52 to 93 s each on 16 vCPUs (AMD EPYC, Intel Xeon).", "RPBE single point on a slab, with a search for lower electronic states, 2 runs (96 to 112 atoms): 110 to 204 s each on 16 vCPUs (Intel Xeon).", "rev-vdW-DF2 force constants of an adsorbate by finite differences in the DFT code, 3 runs (112 atoms): 563 to 1,166 s each on 16 vCPUs (AMD EPYC, Intel Xeon)."]}